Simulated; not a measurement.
{"material": "monolayer MoSSe (S side down) on Nb(110)", "family": "contacts to monolayer semiconductors", "design": {"channel": "S-down-MoSSe", "contact": "Nb", "face": null}, "system": "monolayer MoSSe (S side down) on Nb(110)", "channel": "MoSSe (S side down)", "contact": "Nb", "contact_structure": "bcc", "contact_face": "(110)", "method": "One unstrained sheet on a slab of the contact, relaxed in r²SCAN+rVV10 by our DFT code, with 0.1 eV of Gaussian smearing, from a structure that the learned potential PET-MAD had chosen and relaxed. The free sheet's HSE06 band edges, with spin–orbit shifts from r²SCAN in VASP, are placed by the electrostatic potential at the sheet's innermost atoms. The values are the cells' weighted mean.", "check_against_measurements": {"summary": "Against published spectra of 18 monolayers on clean conductors (such as those of Bruix et al.), hole barriers were 0.20 eV off (root mean square, and 0.64 at worst), and the change from one channel to another 0.13 eV off, while three monolayer transistors' electron barriers (Xing et al. and Liu et al.) were 0.16 to 0.63 eV under the calculated ones. The change from one contact to another is much less sure: in those spectra it was 0.23 eV off, no better than predicting no change (0.20), and in devices, mostly of thicker flakes that were calculated as one sheet, it was 0.34 eV off against 0.42, a gain that rests on one laboratory's series, with only 5 of 14 large calculated changes measured at half their size or more. One more measured contact gave no result, as its relaxation didn't settle. A later comparison, with one spectrum each of MoSSe, WSSe, PtTe₂, phosphorene, arsenene and PbI₂ (such as that of Sakano et al.), was worse: their hole barriers were 0.38 eV off (0.73 for phosphorene), and a change of channel 0.41 eV, against 0.73 for predicting none. Beyond those, only the dichalcogenides of Mo and W, PtSe₂, InSe and GaSe were compared. The other properties, the metallic compounds and most of the other contacts weren't.", "properties": {"electron barrier": {"bar": "missed, with an error of 0.23 eV in a change of contact in spectra, against 0.20 for predicting no change, though it met the bar in devices and, over all the spectra, for a change of channel", "least_change_taken_as_resolved": "0.45 eV"}, "hole barrier": {"bar": "missed, with an error of 0.23 eV in a change of contact in spectra, against 0.20 for predicting no change, though it met the bar in devices and, over all the spectra, for a change of channel", "least_change_taken_as_resolved": "0.45 eV"}}, "failed": {"a barrier's change between two contacts, against spectra": "an error in a change of 0.23 eV, against a bar of 0.40 and 0.20 for predicting no change, though it beat that against devices"}}, "limits": "This is an ideal, clean and static contact to an undoped sheet, unlike a metal that is evaporated straight onto one. The free sheet's edges are moved rigidly, which leaves out the contact's screening of the gap and the mixing of their states. Barriers read from transistors can be far lower. Only pure Fe, Co and Ni have spin, and no charge density wave is looked for, though a contact's free top layer can relax into one. The sheet can shift one thin slab's work function by up to about 0.3 eV.", "notes": ["its edges are moved with the potential at its middle, so once carriers enter a band that lies on one side, the barriers can be off by about 0.3 eV"], "caution": "Some of these results are doubtful; see the notes after them.", "definitions": "The electron barrier is the sheet's conduction edge less the Fermi level, and the hole barrier the Fermi level less its valence edge. The spacing is between the two facing planes of atoms. The work of separation parts the two without letting either relax.", "free_sheet": {"structure": "Janus 2H", "lattice_A": [3.237, 3.237], "ionisation_energy_eV": 6.376, "electron_affinity_eV": 4.429}, "values": {"electron_barrier_eV": 0.643, "hole_barrier_eV": 1.305, "work_function_of_slab_underside_eV": 4.723, "vacuum_level_change_on_adding_sheet_eV": -0.491, "rigid_work_of_separation_J_per_m2": 2.126, "spacing_between_outer_planes_A": 2.19}, "cells": [{"contact_thickness": "4 planes", "contact_strains": [0.0026, -0.0177], "area_A2": 45.36, "weight": 0.5, "values": {"electron_barrier_eV": 0.644, "hole_barrier_eV": 1.303, "work_function_of_slab_underside_eV": 4.725, "vacuum_level_change_on_adding_sheet_eV": -0.493, "rigid_work_of_separation_J_per_m2": 2.13, "spacing_between_outer_planes_A": 2.19}, "largest_force_eV_per_A": 0.036, "structure_from_learned_potential": {"cell_A": [[0.0, 5.606, 0.0], [-8.092, -2.803, 0.0], [0.0, 0.0, 26.57]], "symbols": ["Mo", "S", "Se", "Mo", "S", "Se", "Mo", "S", "Se", "Mo", "S", "Se", "Mo", "S", "Se", "Nb", "Nb", "Nb", "Nb", "Nb", "Nb", "Nb", "Nb", "Nb", "Nb", "Nb", "Nb", "Nb", "Nb", "Nb", "Nb", "Nb", "Nb", "Nb", "Nb", "Nb", "Nb", "Nb", "Nb"], "positions_A": [[-12.15, 2.196, 17.906], [-12.208, 3.976, 16.27], [-12.148, 4.076, 19.57], [-8.932, 2.178, 17.801], [-8.927, 4.081, 16.09], [-8.938, 4.048, 19.454], [-10.579, 4.98, 17.822], [-10.589, 6.875, 16.285], [-10.506, 6.834, 19.521], [-5.679, 2.157, 17.87], [-5.648, 4.04, 16.362], [-5.728, 4.051, 19.532], [-7.319, 5.001, 17.812], [-7.259, 6.887, 16.108], [-7.336, 6.847, 19.49], [-5.395, 0.96, 14.084], [-2.683, 1.88, 14.238], [0.02, 2.756, 14.027], [-5.416, -1.841, 13.945], [-2.683, -0.953, 13.917], [0.008, -0.046, 14.078], [-6.743, 1.869, 11.677], [-4.046, 2.803, 11.677], [-1.349, 3.737, 11.677], [-6.743, -0.934, 11.677], [-4.046, 0.0, 11.677], [-1.349, 0.934, 11.677], [0.0, 0.0, 9.269], [-5.394, -1.869, 9.269], [-2.697, -0.934, 9.269], [0.0, 2.803, 9.269], [-5.394, 0.934, 9.269], [-2.697, 1.869, 9.269], [-1.349, 0.934, 7.0], [-6.743, -0.934, 7.0], [-4.046, 0.0, 7.0], [-1.349, 3.737, 7.0], [-6.743, 1.869, 7.0], [-4.046, 2.803, 7.0]]}, "structure_after_dft": {"cell_A": [[0.0, 5.606, 0.0], [-8.092, -2.803, 0.0], [0.0, 0.0, 26.57]], "symbols": ["Mo", "S", "Se", "Mo", "S", "Se", "Mo", "S", "Se", "Mo", "S", "Se", "Mo", "S", "Se", "Nb", "Nb", "Nb", "Nb", "Nb", "Nb", "Nb", "Nb", "Nb", "Nb", "Nb", "Nb", "Nb", "Nb", "Nb", "Nb", "Nb", "Nb", "Nb", "Nb", "Nb", "Nb", "Nb", "Nb"], "positions_A": [[-12.216, 2.223, 17.905], [-12.252, 4.021, 16.262], [-12.21, 4.111, 19.546], [-8.976, 2.204, 17.799], [-8.967, 4.104, 16.072], [-8.993, 4.077, 19.461], [-10.616, 5.015, 17.797], [-10.657, 6.914, 16.301], [-10.565, 6.87, 19.516], [-5.761, 2.183, 17.85], [-5.711, 4.074, 16.358], [-5.789, 4.068, 19.536], [-7.373, 5.029, 17.81], [-7.319, 6.892, 16.099], [-7.392, 6.872, 19.504], [-5.397, 0.97, 14.051], [-2.681, 1.905, 14.199], [0.033, 2.77, 14.017], [-5.42, -1.834, 13.921], [-2.659, -0.951, 13.907], [-0.003, -0.032, 14.075], [-6.743, 1.869, 11.663], [-4.046, 2.803, 11.663], [-1.349, 3.737, 11.663], [-6.743, -0.934, 11.663], [-4.046, 0.0, 11.663], [-1.349, 0.934, 11.663], [0.0, 0.0, 9.312], [-5.394, -1.869, 9.312], [-2.697, -0.934, 9.312], [0.0, 2.803, 9.312], [-5.394, 0.934, 9.312], [-2.697, 1.869, 9.312], [-1.349, 0.934, 7.034], [-6.743, -0.934, 7.034], [-4.046, 0.0, 7.034], [-1.349, 3.737, 7.034], [-6.743, 1.869, 7.034], [-4.046, 2.803, 7.034]]}}, {"contact_thickness": "5 planes", "contact_strains": [0.0026, -0.0177], "area_A2": 45.36, "weight": 0.5, "values": {"electron_barrier_eV": 0.641, "hole_barrier_eV": 1.306, "work_function_of_slab_underside_eV": 4.722, "vacuum_level_change_on_adding_sheet_eV": -0.489, "rigid_work_of_separation_J_per_m2": 2.123, "spacing_between_outer_planes_A": 2.191}, "largest_force_eV_per_A": 0.035, "structure_from_learned_potential": {"cell_A": [[0.0, 5.606, 0.0], [-8.092, -2.803, 0.0], [0.0, 0.0, 28.949]], "symbols": ["Mo", "S", "Se", "Mo", "S", "Se", "Mo", "S", "Se", "Mo", "S", "Se", "Mo", "S", "Se", "Nb", "Nb", "Nb", "Nb", "Nb", "Nb", "Nb", "Nb", "Nb", "Nb", "Nb", "Nb", "Nb", "Nb", "Nb", "Nb", "Nb", "Nb", "Nb", "Nb", "Nb", "Nb", "Nb", "Nb", "Nb", "Nb", "Nb", "Nb", "Nb", "Nb"], "positions_A": [[-8.934, 2.177, 20.18], [-8.929, 4.08, 18.469], [-8.939, 4.047, 21.834], [-5.68, 2.158, 20.25], [-5.649, 4.04, 18.74], [-5.729, 4.051, 21.911], [-7.32, 5.0, 20.191], [-7.261, 6.886, 18.49], [-7.338, 6.847, 21.87], [-2.488, 2.176, 20.201], [-2.498, 4.071, 18.664], [-2.416, 4.03, 21.9], [-4.06, 4.998, 20.284], [-4.117, 6.78, 18.65], [-4.058, 6.878, 21.949], [-5.395, 0.961, 16.462], [-2.684, 1.882, 16.618], [0.019, 2.757, 16.403], [-5.418, -1.842, 16.321], [-2.683, -0.95, 16.293], [0.008, -0.046, 16.455], [-6.743, 1.869, 14.068], [-4.046, 2.803, 14.068], [-1.349, 3.737, 14.068], [-6.743, -0.934, 14.068], [-4.046, 0.0, 14.068], [-1.349, 0.934, 14.068], [0.0, 0.0, 11.664], [-5.394, -1.869, 11.664], [-2.697, -0.934, 11.664], [0.0, 2.803, 11.664], [-5.394, 0.934, 11.664], [-2.697, 1.869, 11.664], [-1.349, 0.934, 9.262], [-6.743, -0.934, 9.262], [-4.046, 0.0, 9.262], [-1.349, 3.737, 9.262], [-6.743, 1.869, 9.262], [-4.046, 2.803, 9.262], [-2.697, 1.869, 7.0], [0.0, 2.803, 7.0], [-5.394, 0.934, 7.0], [-2.697, -0.934, 7.0], [0.0, 0.0, 7.0], [-5.394, -1.869, 7.0]]}, "structure_after_dft": {"cell_A": [[0.0, 5.606, 0.0], [-8.092, -2.803, 0.0], [0.0, 0.0, 28.949]], "symbols": ["Mo", "S", "Se", "Mo", "S", "Se", "Mo", "S", "Se", "Mo", "S", "Se", "Mo", "S", "Se", "Nb", "Nb", "Nb", "Nb", "Nb", "Nb", "Nb", "Nb", "Nb", "Nb", "Nb", "Nb", "Nb", "Nb", "Nb", "Nb", "Nb", "Nb", "Nb", "Nb", "Nb", "Nb", "Nb", "Nb", "Nb", "Nb", "Nb", "Nb", "Nb", "Nb"], "positions_A": [[-8.966, 2.212, 20.162], [-8.955, 4.111, 18.436], [-8.978, 4.086, 21.822], [-5.741, 2.195, 20.213], [-5.697, 4.082, 18.72], [-5.771, 4.076, 21.903], [-7.353, 5.033, 20.173], [-7.305, 6.902, 18.463], [-7.374, 6.881, 21.864], [-2.514, 2.215, 20.156], [-2.547, 4.113, 18.666], [-2.459, 4.071, 21.881], [-4.108, 5.03, 20.265], [-4.151, 6.832, 18.62], [-4.104, 6.916, 21.91], [-5.39, 0.963, 16.404], [-2.679, 1.909, 16.563], [0.036, 2.77, 16.384], [-5.425, -1.84, 16.28], [-2.662, -0.949, 16.272], [-0.01, -0.031, 16.44], [-6.743, 1.869, 14.037], [-4.046, 2.803, 14.037], [-1.349, 3.737, 14.037], [-6.743, -0.934, 14.037], [-4.046, 0.0, 14.037], [-1.349, 0.934, 14.037], [0.0, 0.0, 11.69], [-5.394, -1.869, 11.69], [-2.697, -0.934, 11.69], [0.0, 2.803, 11.69], [-5.394, 0.934, 11.69], [-2.697, 1.869, 11.69], [-1.349, 0.934, 9.33], [-6.743, -0.934, 9.33], [-4.046, 0.0, 9.33], [-1.349, 3.737, 9.33], [-6.743, 1.869, 9.33], [-4.046, 2.803, 9.33], [-2.697, 1.869, 7.059], [0.0, 2.803, 7.059], [-5.394, 0.934, 7.059], [-2.697, -0.934, 7.059], [0.0, 0.0, 7.059], [-5.394, -1.869, 7.059]]}}], "notes_on_the_results": {"notes": ["the sheet is polar, so its ionisation energy and affinity are those of the side that faces the contact; on the free sheet's far side the vacuum level differs from that side's by −0.74 eV, in r²SCAN", "the sheet is bound by over 2 J/m², so mixed states probably fill its gap, and the barriers only say where the free sheet's edges would lie"]}, "run_times": ["starting structure from the learned potential PET-MAD, 2 runs (39 to 45 atoms): 23 to 31 s each on 16 vCPUs (AMD EPYC).", "r²SCAN+rVV10 relaxation in our DFT code, 2 runs (39 to 45 atoms): 96 to 112 s each on 16 vCPUs (AMD EPYC).", "r²SCAN+rVV10 single point in our DFT code, 2 runs (39 to 45 atoms): 106 to 123 s each on 16 vCPUs (AMD EPYC).", "r²SCAN+rVV10 single points on the whole and its two parts in our DFT code, 2 runs (39 to 45 atoms): 90 to 118 s each on 16 vCPUs (AMD EPYC, Intel Xeon)."]}